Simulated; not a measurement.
{"formula": "Sr2SnVO6", "space_group": "P2_1/c", "property": "Mössbauer parameters", "of": {"nucleus": "119Sn"}, "method": {"name": "r²SCAN", "program": "dft", "known_error": "In our tests its isomer shifts missed 27 measured ones by 0.12 mm/s on average, and its splittings were typically a quarter off, and too large for tin(II)."}, "notes": ["The parameters are for atoms at rest. Velocities are for the γ ray of 23.87 keV. They are calculated without the U, on the structure and in the magnetic order that r²SCAN+U gave. The splitting has the sign of eQVzz, for the excited level's tabulated quadrupole moment Q of −132 mb (Stone, IAEA, INDC(NDS)-0833, 2021).", "The hyperfine field rests on the calculated magnetic order, leaves out its orbital and dipolar parts, and isn't given as a value. At Sb in Pd₂MnSb it was 15% too large (Phys. Rev. C 13, OSTI 7362589).", "The isomer shift is against CaSnO₃ or SnO₂, from the density at the nucleus by a straight line that is fitted to the measured shifts of 27 sites. How well it ranks similar crystals hasn't been tested.", "Spin–orbit coupling is left out, which can move the gradients at and beside Sn. In our tests it moved some heavy elements' by next to nothing, and Bi's in Bi₂Se₃ by over half.", "The gradients are those of the magnetic state, whose order, uneven filling of the orbitals or slight distortion can give a site a gradient or an asymmetry that the structure's symmetry forbids.", "The remaining notes are on the crystal's structure and ground state.", "r²SCAN+U can choose the wrong magnetic order, or give one to a crystal that really has none.", "A U can give moments to a compound with one d electron that really has none, as it does the metal SrVO₃, and VO₂, whose ions really pair."], "caution": "The crystal's structure or ground state is in some doubt; see the notes after the results.", "values": {"sites": {"Sn": {"isomer_shift_mm_per_s": 0.05, "quadrupole_splitting_mm_per_s": -0.68, "Vzz_1e21_V_per_m2": 8.11, "asymmetry": 0.23, "Vzz_axis": "towards a neighbouring O", "contact_hyperfine_field_T": null}}}, "structure": {"cell": {"a": 5.597, "b": 5.574, "c": 9.701, "beta": 124.97}, "sites": [["Sr", "4e", 0.2533, 0.0103, 0.7509], ["Sn", "2a", 0, 0, 0], ["V", "2d", 0.5, 0, 0.5], ["O", "4e", 0.2036, 0.0047, 0.2539], ["O", "4e", 0.2735, 0.723, 0.0237], ["O", "4e", 0.2977, 0.2382, 0.0285]], "relaxed_in": "r²SCAN+U (U = 1 eV on V)", "starting_structure": "a calculated one from the Alexandria database"}, "ground_state": {"method": "r²SCAN+U", "program": "dft", "energy_above_hull_meV_per_atom": 49, "magnetic_order": "ferromagnetic"}, "notes_on_the_results": {"notes": ["At Sn the calculation gives a contact hyperfine field of +4.5 T, counted as positive along the crystal's net spin moment.", "By Löwdin's projections, Sn's valence shell holds 0.73 s and 1.51 p electrons, of which the p orbital along the axis of Vzz holds 0.50 electrons, and the two across it 0.51 each on average. These counts move charge from anions to cations, so they compare only between sites with like neighbours, and to about 0.03 electron. In our tests an imbalance of under 0.2 electron followed the gradient poorly. In a few test crystals an s electron was worth about +3.6 mm/s of shift, and a p electron −0.4.", "The remaining notes are on the crystal's structure and ground state.", "The electrons with a U may settle in several states, and this is the lowest that a search found in this cell."]}, "run_times": {"this_property": ["r²SCAN single point (20 atoms, 36 k-points, spin-polarised): 37 s on 4 vCPUs (AMD EPYC).", "r²SCAN single point, 2 runs (20 atoms, 150 k-points, spin-polarised): 33 to 43 s each on 16 vCPUs (AMD EPYC).", "r²SCAN single point with electric field gradients (20 atoms, 150 k-points, spin-polarised): 32 s on 16 vCPUs (AMD EPYC).", "Together these used 31 vCPU-minutes."]}}